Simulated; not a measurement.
{"formula": "ScCoNi2C", "space_group": "P4/mmm", "property": "magnetic moments under pressure", "method": {"name": "r²SCAN, from cells of slightly less and more volume with the shape and atoms relaxed, at 0 K", "program": "dft", "known_error": "In our tests of r²SCAN on three strongly magnetic metals, the net moment's fall with pressure was within 12% of the measured one in two of them, but three times too small in YFe₂, and in 29 crystals whose d ln m/d ln V was 1 or more, another meta-GGA found no magnetic order in half, and typically differed by a factor of two in the rest."}, "notes": ["The remaining notes are on the crystal's structure and ground state.", "r²SCAN puts the magnetic metals Cr, Fe and Co too low in energy beside many of their compounds, so one that has been made can seem unstable, most of all where that element is among its competing phases.", "r²SCAN can give a metal moments that are too large, or that the real one lacks, and can choose the wrong order."], "structure": {"cell": {"a": 3.853, "c": 3.819}, "sites": [["Sc", "1a", 0, 0, 0], ["Co", "1c", 0.5, 0.5, 0], ["Ni", "2e", 0, 0.5, 0.5], ["C", "1d", 0.5, 0.5, 0.5]], "relaxed_in": "r²SCAN", "starting_structure": "a calculated one from the Alexandria database"}, "values": {"log_moment_slope_with_log_volume": 1.47, "hydrostatic_bulk_modulus_GPa": 191}, "ground_state": {"method": "r²SCAN", "program": "dft", "energy_above_hull_meV_per_atom": 83, "magnetic_order": "ferromagnetic"}, "notes_on_the_results": {"notes": ["With 2% less and more volume (steps of 0.02 in ln V), and the shape and atoms relaxed, in the same magnetic order, the pressure changes by +4.00 and −3.66 GPa, which is a bulk modulus of 191 GPa. Each 1% of volume changes a by 0.34% and c by 0.31%.", "The integral of the spin density's size, which is 0.49 μB per atom, changes by −2.94% when squeezed and by +2.94% when stretched, so d ln m/d ln V is 1.47. The net moment changes by −0.038 and +0.038 μB per formula unit."]}, "run_times": {"this_property": ["r²SCAN relaxation in a fixed cell, 5 runs (5 atoms, 1,458 k-points, spin-polarised, 1 step): 7 to 12 s each on 16 vCPUs (Intel Xeon), summing to 50 s."]}}